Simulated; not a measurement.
{"title": "A matched pair for the selective deposition of Mo: MoCl₅, with SiMe₃(NMe₂) as the inhibitor, on O-covered Mo and on SiO₂", "precursor": "MoCl₅ [molybdenum pentachloride]", "inhibitor": "SiMe₃(NMe₂) [(dimethylamino)trimethylsilane]", "co-reactant": "H₂ [hydrogen]", "series": ["Selective deposition: MoCl₅ [molybdenum pentachloride], after SiMe₃(NMe₂) [(dimethylamino)trimethylsilane], on two surfaces. The first is each member in turn, and the second is amorphous SiO₂ with 4.1 OH per nm²"], "method": "Plane-wave PAW DFT, on periodic slabs. Learned potentials quenched any glass and proposed the poses and paths, and r²SCAN+rVV10 refined the lowest, so it gives the structures, bond lengths and charges. The other functionals' energies are single points on those structures, with hybrids only where the slab has a gap. A lower pose or path may exist, and only a few sorts of first reaction were searched. On a layer those were up to three sorts at what is left of the surface, and one attack on the inhibitor.", "known_errors": "Such calculations failed our test of whether they predict a measured selectivity. A kinetic rule, which we fixed beforehand, turned their energies into a call of growth on one surface, on the other, or with no selectivity. It was right for 22 of 50 published cases (44%), where always saying “no selectivity” is right for 25. Of the 25 selective cases it got 6 and had 3 backwards, and it called 9 of the other 25 selective. Where all the functionals agreed it was right for 19 of 38. On 24 further cases it got 11, as does that same guess. This tests the slabs, the energies and that rule together, and says nothing of any one energy's accuracy. The simpler comparisons of rates that are given here weren't tested themselves, and neither they nor the methods' agreement should be read as a forecast of whether or where a film grows. Each surface is one small, ideal patch, which is taken to stay as it is. A rate is that of the most reactive site that was found, however scarce, so a face with few such sites can seem as reactive as one with many. Steps, grain boundaries, dirt, later reactions, the precursor's decomposition in the gas and the growth of nuclei are left out, so a ratio of first steps' rates isn't a film's selectivity. This method's transition states missed our check against measurements: r²SCAN+rVV10 put 18 of 19, mostly of small molecules on silicon and metals, lower against the gas than experiments do, and was off by 0.38 eV on average (76% of their mean size, or 3.7 decades in a rate at 250 °C), and rev-vdW-DF2 by 0.30 eV (59%). A second check judged r²SCAN+rVV10's mean errors by pass marks that we fixed beforehand. Its measurements are mostly of small molecules, and its desorptions mostly of weakly bound ones, near 200 K. The 55 free-energy barriers to desorption from metals were 22% off, mostly too high, which passes, but is no better than guessing one value for all (rev-vdW-DF2 was 30% off, mostly too low, and misses). Without Au and Ag r²SCAN+rVV10's error is 32%, which would miss. The 31 on bare oxides and graphite were 18% off, which passes (rev-vdW-DF2 was 29% off, and misses). The 20 prefactors of desorption were 1.5 decades off, mostly too high, which only just passes, but is no better than guessing one value for all. The 16 free-energy barriers to a first reaction on metals were 26% off, mostly too low, which misses (rev-vdW-DF2 was 26% off, mostly too low, and misses). The 14 free-energy barriers to a layer's decomposition on metals were 51% off, mostly too high, which misses, and is no better than guessing one value for all (rev-vdW-DF2 was 50% off, and misses). The worst was four times too high, in a perfect layer that left its fragments no free site, and 3 more layers gave no value. The 10 chances that a precursor reacts at a collision were 4.2 decades off, too high in 8, which misses, and is no better than guessing one value for all (rev-vdW-DF2 was 4.0 decades off, too high in 8, and misses). About half of those references are our estimates from the dose that saturates a face, whereas the calculation is for its best site. The 12 chances that H₂ or CH₄ reacts at a collision with a metal were 1.6 decades off, too high in 12, which passes (rev-vdW-DF2 was 1.0 decades off, too high in 10, and passes). The 43 full layers' densities were 27% off, which misses. On metals the outcome was right for 42 of 43 molecules that react on heating, and 18 of 27 that leave whole, which misses. Another 5 of its slowest cases hadn't ended. No rate was checked for a precursor of Mo, Ru or Hf, on a native oxide, or for any precursor on a layer. The SiO₂ slab isn't in its lowest form. The values here count from the slab as it was prepared, unless they say otherwise.", "definitions": "Energies are electronic ones, in eV, with no zero-point term. A binding energy, a top and a reaction energy count from the surface and the molecule apart, and are negative where they lie lower. A reaction's top is its highest saddle, or what stands in for one, and its products may lie higher still. Its barrier is that top above the whole molecule's bound state, as it's given. No barrier was searched between that state and the gas or a path's start, so the desorption barrier is taken as the binding's size. A reaction's values are those of the site where its path was followed, and its product may lie lower at another. A table of the fastest reaction's rates takes each method's own fastest at each temperature. But on a layer each reaction's way in from the gas was followed too, and gives the top where it's the harder step. A layer's loss counts from the intact layer, with any co-reactant apart. It's that of one of the better-held molecules, so a weaker one may go sooner, and the last ones later. A method that has no value for it is given r²SCAN+rVV10's in the fates. Those and the uptakes are a freshly dosed layer's, before any co-reactant. A star marks what is bound to the surface, and ·H a molecule or ligand that has taken up a hydrogen.", "rates": {"about": "Rates are by transition-state theory, from each named method's energies on r²SCAN+rVV10's structures, with a value for each temperature. The spread is the range of the methods' logarithms. rev-vdW-DF2 and optB88-vdW are close kin, so their agreement shows little. Gases are ideal, with their translation, rigid rotation, symmetry number and spin. Calculated vibrations are r²SCAN+rVV10's harmonic ones, of the whole molecule and of the surface's light atoms that it engages. A small imaginary one counts as real, and any under 50 cm⁻¹ is raised to that. Vibrations from the clean face are r²SCAN+rVV10's harmonic ones for the same sort of state without the inhibitor, so they leave out any entropy that crowding takes. Estimated vibrations come from a rule of ours, which turns a gas's rigid motions into soft vibrations and is fitted to calculated ones, so their prefactors are only typical ones. On 919 calculated states, most of them outside that fit, it misses the free energy's thermal part by 12% on average (about 13-fold in a rate at 280 °C), and by far more with bulky ligands, so it's shifted to match a like calculated state where there is one. Every site is taken to cover 0.2 nm², to match the calculated one, to ignore its neighbours and to trap each molecule that strikes it while it's empty. Desorption follows from that by detailed balance. “At once” marks a constant over kT/h, about 10¹³ s⁻¹, where this theory fails and no spread is given. A reaction's rate is how fast an unreacted site is converted for good, if that were its only reaction. A product can fall back until its by-product leaves, or until a further step uses it up, which is assumed to take a second. Only the time that a site spends unreacted is counted, so a rate can exceed that step's. A reaction with no barrier, whose product lies below the bound molecule, is taken straight from the gas, with no wait as that molecule, so its rate is an upper limit. A layer's group that leaves as a molecule counts as lost only once it's in the gas. An H atom that splits off an arriving molecule on a metal is assumed not to return. The rate includes the wait for a molecule, so it can't exceed the collisions, and methods that all reach that limit may still differ on the barrier. Tunnelling, other conformers and a weakly bound molecule's free gliding are left out, so the spread isn't the whole error. These are single steps on an ideal face, and not rates of growth.", "celsius": [250, 400, 550], "pressures_Pa": {"precursor": 10, "inhibitor": 100, "co-reactant": 100}}, "surfaces": {"O-covered Mo": {"is": "Mo(110), with half a layer of O in threefold hollows (2×1)", "note": "The pattern of O is borrowed from W(110).", "work_function_eV": {"r²SCAN+rVV10": 5.17}}, "SiO₂": {"is": "amorphous SiO₂ with 4.1 OH per nm²", "note": "This is one patch of 1.5 nm² of one glass, whose sites differ from each other and from other patches'. It has strained small rings, and hollows about 5 Å deep.", "slab's_band_edges_from_the_vacuum_eV": {"r²SCAN+rVV10": {"highest_filled": -8.15, "lowest_empty": -1.93}, "HSE06-D3(BJ)": {"highest_filled": -9.09, "lowest_empty": -1.75}}}}, "precursor_on_the_clean_surfaces": {"O-covered Mo": {"cell": "1.12 nm², 72 atoms before the gas, 3×3 k-points and 540 eV", "doubts": ["Some of these results are doubtful; see the notes after them."], "whole_molecule": {"held_by": "1 bond between its Mo and the face's O and 5 bonds between its Cl and the face's Mo", "shortest_distances_Å": {"its Mo to the face's O": 1.98, "its Cl to the face's Mo": 2.51}, "its_most_stretched_bond": "Mo–Cl, by 26%", "bader_charge_of_the_bound_molecule_e": -0.74, "binding_energy_eV": {"r²SCAN+rVV10": -3.36, "rev-vdW-DF2": -2.67, "optB88-vdW": -2.77, "spread": "0.69 eV (21%)"}, "vibrations": "calculated", "desorption": {"log10_prefactor_per_second_at_400_C": 17.4, "log10_rate_constant_per_second": {"r²SCAN+rVV10": [-13.5, -6.6, -2.2], "rev-vdW-DF2": [-6.9, -1.5, 2.0], "optB88-vdW": [-7.9, -2.2, 1.4], "spread": [6.6, 5.1, 4.2]}}}, "fastest_reaction_by_r²SCAN+rVV10_at_400_C": {"equation": "MoCl₅ → MoCl₄* + Cl*", "doubts": ["Some of these results are doubtful; see the notes after them."], "sort": "scission of its Mo–Cl bond", "bader_charge_of_the_gas's_atoms_at_its_end_e": -0.71, "reaction_energy_eV": {"r²SCAN+rVV10": -4.37, "rev-vdW-DF2": -3.62, "optB88-vdW": -3.72, "spread": "0.75 eV (17%)"}, "vibrations": "calculated", "notes_on_the_results": {"doubts": ["No barrier was found on the path to its product, so its rate is an upper limit.", "Its path starts from a shallow minimum 0.86 eV above the bound molecule in r²SCAN+rVV10, so a molecule that has settled needs at least that much."]}}, "log10_rate_of_the_fastest_reaction_per_site_per_second": {"r²SCAN+rVV10": [4.1, 4.1, 4.0], "rev-vdW-DF2": [4.1, 4.1, 4.0], "optB88-vdW": [4.1, 4.1, 4.0], "spread": [0.0, 0.0, 0.0]}, "notes_on_the_results": {"doubts": ["The face has rearranged under the bound molecule, in that 2 of its Mo–O bonds parted. The binding includes that, and no barrier to it was searched for.", "The bound molecule has a bond far longer than in the gas (Mo–Cl, by 26%), so it's only loosely called whole."]}}, "SiO₂": {"cell": "1.45 nm², 101 atoms before the gas, 1×1 k-points and 540 eV", "whole_molecule": {"held_by": "1 bond between its Mo and the face's O and 1 hydrogen bond between its Cl and the face's H", "shortest_distances_Å": {"its Mo to the face's O": 2.28, "its Cl to the face's H": 2.11}, "bader_charge_of_the_bound_molecule_e": -0.04, "binding_energy_eV": {"r²SCAN+rVV10": -1.08, "rev-vdW-DF2": -0.9, "optB88-vdW": -1.18, "HSE06-D3(BJ)": -1.15, "spread": "0.28 eV (26%)"}, "vibrations": "calculated", "desorption": {"log10_prefactor_per_second_at_400_C": 17.6, "log10_rate_constant_per_second": {"r²SCAN+rVV10": [8.3, 10.4, 11.7], "rev-vdW-DF2": [10.0, 11.7, 12.8], "optB88-vdW": [7.4, 9.7, 11.1], "HSE06-D3(BJ)": [7.6, 9.9, 11.3], "spread": [2.6, 2.0, 1.7]}}}, "fastest_reaction_by_r²SCAN+rVV10_at_400_C": {"equation": "O–H* + MoCl₅ → O–MoCl₄* + HCl", "doubts": ["Some of these results are doubtful; see the notes after them."], "sort": "exchange of its Cl with the face's O–H", "lengths_at_its_top_Å": {"O–H, parting": 1.83, "H–Cl, forming": 1.31, "Mo–O, forming": 1.96}, "barrier_eV": {"r²SCAN+rVV10": 0.66, "rev-vdW-DF2": 0.6, "optB88-vdW": 0.56, "HSE06-D3(BJ)": 0.64, "spread": "0.10 eV (15%)"}, "top_eV": {"r²SCAN+rVV10": -0.41, "rev-vdW-DF2": -0.31, "optB88-vdW": -0.62, "HSE06-D3(BJ)": -0.51, "spread": "0.31 eV (76%)"}, "reaction_energy_with_the_by_product_in_the_gas_eV": {"r²SCAN+rVV10": -0.2, "rev-vdW-DF2": -0.15, "optB88-vdW": -0.4, "HSE06-D3(BJ)": -0.35, "spread": "0.25 eV (125%)"}, "the_same_with_the_product_settled_to_a_lower_form_which_the_rates_do_not_use_eV": {"r²SCAN+rVV10": -0.67, "rev-vdW-DF2": -0.5, "optB88-vdW": -0.65, "HSE06-D3(BJ)": -0.72, "spread": "0.22 eV (33%)"}, "desorption_barrier_of_the_by_product_eV": {"r²SCAN+rVV10": 0.34, "rev-vdW-DF2": 0.31, "optB88-vdW": 0.4, "HSE06-D3(BJ)": 0.37, "spread": "0.09 eV (26%)"}, "vibrations": "calculated", "log10_prefactor_per_second_at_400_C": 13.3, "notes_on_the_results": {"doubts": ["Another proposed path, which might be lower, came to nothing in DFT."]}}, "log10_rate_of_the_fastest_reaction_per_site_per_second": {"r²SCAN+rVV10": [3.1, 2.3, 1.8], "rev-vdW-DF2": [2.2, 1.6, 1.2], "optB88-vdW": [4.1, 3.7, 3.1], "HSE06-D3(BJ)": [3.8, 3.0, 2.4], "spread": [1.9, 2.1, 1.9]}, "other_reactions": [{"equation": "MoCl₅ → MoCl₄* + Cl*", "no_result": "DFT followed it, but its top, its product or its rate was unsound, so its values are left out. As calculated it wasn't clearly faster than those that are given, though it might be."}]}}, "inhibitor_on_the_clean_surfaces": {"O-covered Mo": {"cell": "1.12 nm², 72 atoms before the gas, 3×3 k-points and 540 eV", "whole_molecule": {"held_by": "no bond or hydrogen bond, going by distances", "shortest_distances_Å": {"its N to the face's Mo": 2.72}, "its_most_stretched_bond": "Si–N, by 5%", "bader_charge_of_the_bound_molecule_e": 0.1, "binding_energy_eV": {"r²SCAN+rVV10": -0.93, "rev-vdW-DF2": -0.72, "optB88-vdW": -0.9, "spread": "0.21 eV (23%)"}, "vibrations": "calculated", "desorption": {"log10_prefactor_per_second_at_400_C": 18.8, "log10_rate_constant_per_second": {"r²SCAN+rVV10": [11.3, 13.0, "at once"], "rev-vdW-DF2": ["at once", "at once", "at once"], "optB88-vdW": [11.5, "at once", "at once"]}}}, "fastest_reaction_by_r²SCAN+rVV10_at_400_C": {"equation": "SiMe₃(NMe₂) → C₅H₁₄NSi* + H*, by C–H scission, on the face's metal atoms", "doubts": ["Some of these results are doubtful; see the notes after them."], "sort": "scission of one of its C–H bonds on the face's metal atoms", "lengths_at_its_top_Å": {"C–H, parting": 1.98}, "bader_charge_of_the_gas's_atoms_at_its_end_e": 0.09, "barrier_eV": {"r²SCAN+rVV10": 0.48, "rev-vdW-DF2": 0.33, "optB88-vdW": 0.38, "spread": "0.15 eV (31%)"}, "top_eV": {"r²SCAN+rVV10": -0.45, "rev-vdW-DF2": -0.4, "optB88-vdW": -0.52, "spread": "0.12 eV (27%)"}, "vibrations": "calculated", "log10_prefactor_per_second_at_400_C": 14.8, "notes_on_the_results": {"doubts": ["By r²SCAN+rVV10 at 400 °C its H could return within a second, so its rate holds only if that H is carried off.", "Its reaction energy is that of a lower form of the product, to which no way was calculated."]}}, "log10_rate_of_the_fastest_reaction_per_site_per_second": {"r²SCAN+rVV10": [5.0, 4.2, 3.6], "rev-vdW-DF2": [4.6, 3.8, 3.3], "optB88-vdW": [5.2, 4.6, 4.0], "spread": [0.6, 0.8, 0.7]}, "other_reactions": [{"equation": "SiMe₃(NMe₂) → SiMe₃* + NMe₂*", "r²SCAN+rVV10": {"top_eV": -0.35}, "notes_on_the_results": {"doubts": ["At 400 °C its product mostly falls back."]}}]}, "SiO₂": {"cell": "1.45 nm², 101 atoms before the gas, 1×1 k-points and 540 eV", "whole_molecule": {"held_by": "1 hydrogen bond between its N and the face's H", "shortest_distances_Å": {"its N to the face's H": 1.61}, "its_most_stretched_bond": "Si–N, by 3%", "bader_charge_of_the_bound_molecule_e": 0.12, "binding_energy_eV": {"r²SCAN+rVV10": -1.08, "rev-vdW-DF2": -1.06, "optB88-vdW": -1.3, "HSE06-D3(BJ)": -1.18, "ωB97M-V": -1.06, "spread": "0.24 eV (22%)"}, "vibrations": "calculated", "desorption": {"log10_prefactor_per_second_at_400_C": 18.2, "log10_rate_constant_per_second": {"r²SCAN+rVV10": [8.8, 10.9, 12.2], "rev-vdW-DF2": [9.0, 11.1, 12.4], "optB88-vdW": [6.7, 9.3, 10.9], "HSE06-D3(BJ)": [7.9, 10.2, 11.7], "ωB97M-V": [9.1, 11.1, 12.4], "spread": [2.4, 1.8, 1.5]}}}, "fastest_reaction_by_r²SCAN+rVV10_at_400_C": {"equation": "O–H* + SiMe₃(NMe₂) → O–SiMe₃* + HNMe₂", "doubts": ["Some of these results are doubtful; see the notes after them."], "sort": "exchange of its NMe₂ with the face's O–H", "lengths_at_its_top_Å": {"O–H, parting": 2.16, "H–N, forming": 1.02, "Si–O, forming": 1.93}, "barrier_eV": {"r²SCAN+rVV10": 0.45, "rev-vdW-DF2": 0.48, "optB88-vdW": 0.43, "HSE06-D3(BJ)": 0.54, "ωB97M-V": 0.38, "spread": "0.16 eV (36%)"}, "top_eV": {"r²SCAN+rVV10": -0.64, "rev-vdW-DF2": -0.59, "optB88-vdW": -0.87, "HSE06-D3(BJ)": -0.64, "ωB97M-V": -0.68, "spread": "0.28 eV (44%)"}, "reaction_energy_with_the_by_product_in_the_gas_eV": {"r²SCAN+rVV10": -0.99, "rev-vdW-DF2": -0.92, "optB88-vdW": -1.02, "HSE06-D3(BJ)": -1.01, "ωB97M-V": -1.0, "spread": "0.10 eV (10%)"}, "desorption_barrier_of_the_by_product_eV": {"r²SCAN+rVV10": 0.51, "rev-vdW-DF2": 0.47, "optB88-vdW": 0.66, "HSE06-D3(BJ)": 0.54, "ωB97M-V": 0.54, "spread": "0.19 eV (37%)"}, "vibrations": "calculated", "log10_prefactor_per_second_at_400_C": 12.1, "notes_on_the_results": {"doubts": ["An approximate top stands in for its transition state, so its rate is rough.", "Its top is a saddle that a separate search of ours found, and wasn't converged again here."]}}, "log10_rate_of_the_fastest_reaction_per_site_per_second": {"r²SCAN+rVV10": [3.3, 2.4, 1.7], "rev-vdW-DF2": [2.8, 2.0, 1.4], "optB88-vdW": [5.1, 4.1, 3.2], "HSE06-D3(BJ)": [3.3, 2.3, 1.7], "ωB97M-V": [3.7, 2.6, 2.0], "spread": [2.3, 2.1, 1.8]}}}, "inhibitor_layers": {"O-covered Mo": {"form": "a layer of SiC₃H₉ and C₂H₆N from SiMe₃(NMe₂), held by Si–O bonds (SiMe₃(NMe₂) → SiC₃H₉* + C₂H₆N*)", "doubts": ["Some of these results are doubtful; see the notes after them."], "molecules_in_the_cell": 2, "molecules_per_nm2": 1.1, "height_Å": 3.8, "bonds_to_the_face_of_its_largest_fragment": {"Si–O": {"for_each_molecule": 1.0, "mean_Å": 1.7}}, "share_of_the_face_hidden_from_above": 0.6, "widest_opening_from_above_Å": 3.1, "widest_opening_with_one_missing_Å": 8.4, "energy_of_adding_the_first_eV": {"r²SCAN+rVV10": -2.2, "rev-vdW-DF2": -1.95, "optB88-vdW": -2.1, "spread": "0.25 eV (11%)"}, "loss_by_heat": {"equation": "C₃H₉Si* → CH₃* + C₂H₆Si*", "doubts": ["Only the scission of one of each molecule's Si–C bonds was searched. Its other bonds may part far sooner.", "Some of these results are doubtful; see the notes after them."], "top_eV": {"r²SCAN+rVV10": 2.3, "rev-vdW-DF2": 2.2, "optB88-vdW": 2.28, "spread": "0.10 eV (4%)"}, "reaction_energy_eV": {"r²SCAN+rVV10": 0.81, "rev-vdW-DF2": 0.81, "optB88-vdW": 0.94, "spread": "0.13 eV (16%)"}, "vibrations": "estimated", "log10_rate_of_crossing_its_top_per_molecule_per_second": {"r²SCAN+rVV10": [-9.1, -4.1, -0.9], "rev-vdW-DF2": [-8.1, -3.3, -0.2], "optB88-vdW": [-9.0, -3.9, -0.7], "spread": [1.0, 0.8, 0.7]}, "notes_on_the_results": {"doubts": ["By r²SCAN+rVV10 at 400 °C its product mostly falls back, so its rate of crossing is an upper limit on its decomposing by this path.", "Its top has no imaginary vibration among the atoms that were moved, so it's very flat, or needs more of the face to move.", "In C₃H₉Si* → CH₃* + C₂H₆Si* nothing was followed to the gas. Its products lie where the path ended, which may be far above their lowest places. So the molecule may decompose nearly as fast as it crosses that top."]}}, "notes_on_the_results": {"doubts": ["Its first molecule's energy is -2.20 eV in r²SCAN+rVV10, where the separate calculation of its reactions on the clean face gave -1.70, at another site or in another pose or cell."]}}, "SiO₂": {"form": "a layer of SiC₃H₉ from SiMe₃(NMe₂), held by Si–O bonds, in place of some of the face's H (SiMe₃(NMe₂) + H* → SiC₃H₉* + C₂H₇N)", "molecules_in_the_cell": 4, "molecules_per_nm2": 2.8, "height_Å": 3.1, "bonds_to_the_face": {"Si–O": {"for_each_molecule": 1.0, "mean_Å": 1.67}}, "share_of_the_face_hidden_from_above": 0.79, "widest_opening_from_above_Å": 3.2, "widest_opening_with_one_missing_Å": 5.1, "face's_protons_left_in_the_cell": {"O–H": 2}, "energy_of_adding_the_first_eV": {"r²SCAN+rVV10": -1.06, "rev-vdW-DF2": -0.97, "optB88-vdW": -1.11, "HSE06-D3(BJ)": -1.12, "ωB97M-V": -1.06, "spread": "0.15 eV (14%)"}, "loss_by_heat": {"equation": "C₃H₉OSi* + H* → C₃H₁₀OSi", "doubts": ["Some of these results are doubtful; see the notes after them."], "top_eV": {"r²SCAN+rVV10": 1.49, "rev-vdW-DF2": 1.39, "optB88-vdW": 1.46, "HSE06-D3(BJ)": 1.59, "ωB97M-V": 1.52, "spread": "0.20 eV (13%)"}, "reaction_energy_with_the_by_product_in_the_gas_eV": {"r²SCAN+rVV10": 2.16, "rev-vdW-DF2": 1.95, "optB88-vdW": 2.21, "HSE06-D3(BJ)": 2.31, "ωB97M-V": 2.17, "spread": "0.36 eV (17%)"}, "vibrations": "calculated and estimated", "log10_rate_per_molecule_per_second": {"r²SCAN+rVV10": [-1.4, 2.0, 4.1], "rev-vdW-DF2": [-0.4, 2.7, 4.7], "optB88-vdW": [-1.5, 2.2, 4.3], "HSE06-D3(BJ)": [-2.5, 1.3, 3.5], "ωB97M-V": [-1.7, 1.8, 3.9], "spread": [2.1, 1.4, 1.2]}, "notes_on_the_results": {"doubts": ["Its top has no imaginary vibration among the atoms that were moved, so it's very flat, or needs more of the face to move.", "A path with a saddle 0.28 eV lower was passed over, for its poorer product or its other stages.", "The step C₃H₉OSi* + H* → C₃H₁₀OSi uses up a cell's 2 remaining acidic H, so by itself it can take at most 2 of its 4 molecules, and only thins the layer.", "The layer is crowded, in that its weakest molecule gains 0.4 eV less than a lone one in r²SCAN+rVV10. Any one molecule's loss can relieve that, so a fast loss may only thin the layer."]}}, "loss_by_H₂": {"equation": "C₃H₉Si* + H₂ → C₃H₁₀Si + H*", "doubts": ["Some of these results are doubtful; see the notes after them."], "top_eV": {"r²SCAN+rVV10": 2.46, "rev-vdW-DF2": 2.38, "optB88-vdW": 2.44, "HSE06-D3(BJ)": 2.45, "ωB97M-V": 2.59, "spread": "0.21 eV (9%)"}, "reaction_energy_with_the_by_product_in_the_gas_eV": {"rev-vdW-DF2": 1.13, "optB88-vdW": 1.4, "HSE06-D3(BJ)": 1.21, "ωB97M-V": 1.29}, "vibrations": "calculated", "log10_rate_per_molecule_per_second": {"rev-vdW-DF2": [-19.4, -14.2, -10.9], "optB88-vdW": [-20.0, -14.7, -11.3], "HSE06-D3(BJ)": [-14.7, -11.3], "ωB97M-V": [-21.4, -15.8, -12.2]}, "notes_on_the_results": {"doubts": ["The layer is crowded, in that its weakest molecule gains 0.4 eV less than a lone one in r²SCAN+rVV10. Any one molecule's loss can relieve that, so a fast loss may only thin the layer."]}}}}, "precursor_on_a_full_layer": {"O-covered Mo": {"note": "These take the layer as given, though r²SCAN+rVV10 doesn't show it to stay at 400 or 550 °C.", "cell": "1.82 nm², with 161 atoms in the slab and its layer, 2×2 k-points and a cutoff of 540 eV", "not_searched": ["No further reaction was searched, since in the learned potential the precursor reacts freely with the face itself."], "whole_molecule": {"held_by": "bonding of its Cl to the face's Mo, bonding of its Mo to the face's O and bonding of its Mo to the face's Mo", "shortest_distances_Å": {"its Mo to the face's O": 2.22, "its Cl to the face's Mo": 2.49}, "height_of_its_Mo_above_the_undisturbed_layer's_highest_heavy_atom_Å": -0.6, "bader_charge_of_the_bound_molecule_e": -1.12, "binding_energy_eV": {"r²SCAN+rVV10": -3.04, "rev-vdW-DF2": -2.32, "optB88-vdW": -2.52, "spread": "0.72 eV (24%)"}, "vibrations": "estimated", "desorption": {"log10_prefactor_per_second_at_400_C": 17.7, "log10_rate_constant_per_second": {"r²SCAN+rVV10": [-10.2, -4.0, 0.0], "rev-vdW-DF2": [-3.3, 1.4, 4.4], "optB88-vdW": [-5.3, -0.1, 3.1], "spread": [6.9, 5.4, 4.4]}}}, "fastest_reaction_by_r²SCAN+rVV10_at_400_C": {"equation": "MoCl₅ → MoCl₄* + Cl*, where the product has changes beyond this equation (1 more Cl parted from the Mo)", "doubts": ["Some of these results are doubtful; see the notes after them."], "sort": "scission of its Mo–Cl bond", "reaction_energy_eV": {"r²SCAN+rVV10": -3.61, "rev-vdW-DF2": -2.99, "optB88-vdW": -2.92, "spread": "0.69 eV (19%)"}, "vibrations": "from the clean face and estimated", "notes_on_the_results": {"doubts": ["No barrier was found on the path to its product, so its rate is an upper limit.", "That nothing hinders its way from the gas is the learned potential's finding alone.", "The search moved inhibitors by up to 3.4 Å across the face, and the energies include that. No barrier to those moves was calculated, so the layer may block more than this shows.", "Other bonds changed too, or an inhibitor was pushed up, and the energies include that."]}}, "log10_rate_of_the_fastest_reaction_per_site_per_second": {"r²SCAN+rVV10": [4.1, 4.1, 4.0], "rev-vdW-DF2": [4.1, 4.1, 3.6], "optB88-vdW": [4.1, 4.1, 3.3], "spread": [0.0, 0.0, 0.7]}}, "SiO₂": {"note": "These take the layer as given, though r²SCAN+rVV10 doesn't show it to stay at 400 or 550 °C.", "cell": "1.45 nm², with 149 atoms in the slab and its layer, 1×1 k-points and a cutoff of 540 eV", "not_searched": ["The clean face's reaction MoCl₅ → MoCl₄* + Cl* wasn't searched here."], "whole_molecule": {"held_by": "no bond or hydrogen bond, going by distances", "shortest_distances_Å": {"its Cl to an inhibitor's H": 2.87}, "height_of_its_Mo_above_the_undisturbed_layer's_highest_heavy_atom_Å": 1.3, "bader_charge_of_the_bound_molecule_e": -0.01, "binding_energy_eV": {"r²SCAN+rVV10": -0.56, "rev-vdW-DF2": -0.51, "optB88-vdW": -0.76, "HSE06-D3(BJ)": -0.73, "spread": "0.25 eV (45%)"}, "vibrations": "estimated", "desorption": {"log10_rate_constant_per_second": {"r²SCAN+rVV10": [12.5, "at once", "at once"], "rev-vdW-DF2": [13.0, "at once", "at once"], "optB88-vdW": [10.6, 12.0, 12.8], "HSE06-D3(BJ)": [10.9, 12.2, 12.9], "spread": [2.4, null, null]}}}, "fastest_reaction_by_r²SCAN+rVV10_at_400_C": {"equation": "O–[C₃H₉Si]* + MoCl₅ → O–MoCl₄* + [C₃H₉Si]Cl, where the inhibitor's group is in square brackets", "sort": "an attack across the Si–O bond that anchors the inhibitor", "lengths_at_its_top_Å": {"Si–O, parting": 2.84, "Si–Cl, forming": 3.61, "Mo–O, forming": 1.97}, "barrier_eV": {"r²SCAN+rVV10": 1.67, "rev-vdW-DF2": 1.73, "optB88-vdW": 1.61, "HSE06-D3(BJ)": 1.74, "spread": "0.13 eV (8%)"}, "top_eV": {"r²SCAN+rVV10": 1.11, "rev-vdW-DF2": 1.22, "optB88-vdW": 0.86, "HSE06-D3(BJ)": 1.01, "spread": "0.36 eV (32%)"}, "reaction_energy_with_the_by_product_in_the_gas_eV": {"r²SCAN+rVV10": 0.11, "rev-vdW-DF2": 0.23, "optB88-vdW": 0.24, "HSE06-D3(BJ)": 0.0, "spread": "0.24 eV (218%)"}, "desorption_barrier_of_the_by_product_eV": {"r²SCAN+rVV10": 0.28, "rev-vdW-DF2": 0.19, "optB88-vdW": 0.57, "HSE06-D3(BJ)": 0.31, "spread": "0.38 eV (136%)"}, "vibrations": "estimated", "log10_prefactor_per_second_at_400_C": 12.2}, "log10_rate_of_the_fastest_reaction_per_site_per_second": {"r²SCAN+rVV10": [-12.0, -9.5, -7.8], "rev-vdW-DF2": [-13.1, -10.3, -8.5], "optB88-vdW": [-9.6, -7.6, -6.3], "HSE06-D3(BJ)": [-11.1, -8.7, -7.2], "spread": [3.5, 2.7, 2.2]}, "other_reactions": [{"equation": "O–H* + MoCl₅ → O–MoCl₄* + HCl", "doubts": ["Some of these results are doubtful; see the notes after them."], "r²SCAN+rVV10": {"top_eV": 1.68, "reaction_energy_with_the_by_product_in_the_gas_eV": 0.57}, "notes_on_the_results": {"doubts": ["Its saddle wasn't followed down to the reactants and the products."]}}]}}, "precursor_on_a_layer_with_one_molecule_missing": {"O-covered Mo": {"note": "These take the layer as given, though r²SCAN+rVV10 doesn't show it to stay at 400 or 550 °C.", "cell": "1.82 nm², with 139 atoms in the slab and its layer, 2×2 k-points and a cutoff of 540 eV", "not_searched": ["No further reaction was searched, since in the learned potential the precursor reacts freely with the face itself."], "whole_molecule": {"held_by": "bonding of its Cl to the face's Mo, bonding of its Mo to the face's O and bonding of its Mo to the face's Mo", "shortest_distances_Å": {"its Mo to the face's O": 2.21, "its Cl to the face's Mo": 2.49}, "height_of_its_Mo_above_the_undisturbed_layer's_highest_heavy_atom_Å": -0.6, "bader_charge_of_the_bound_molecule_e": -0.95, "binding_energy_eV": {"r²SCAN+rVV10": -3.0, "rev-vdW-DF2": -2.29, "optB88-vdW": -2.43, "spread": "0.71 eV (24%)"}, "vibrations": "estimated", "desorption": {"log10_prefactor_per_second_at_400_C": 17.7, "log10_rate_constant_per_second": {"r²SCAN+rVV10": [-9.9, -3.7, 0.2], "rev-vdW-DF2": [-3.1, 1.6, 4.5], "optB88-vdW": [-4.4, 0.5, 3.7], "spread": [6.8, 5.3, 4.3]}}}, "fastest_reaction_by_r²SCAN+rVV10_at_400_C": {"equation": "MoCl₅ → MoCl₄* + Cl*, where the product has changes beyond this equation (1 more Cl parted from the Mo)", "doubts": ["Some of these results are doubtful; see the notes after them."], "sort": "scission of its Mo–Cl bond", "reaction_energy_eV": {"r²SCAN+rVV10": -4.59, "rev-vdW-DF2": -3.83, "optB88-vdW": -3.85, "spread": "0.76 eV (17%)"}, "vibrations": "from the clean face and estimated", "notes_on_the_results": {"doubts": ["No barrier was found on the path to its product, so its rate is an upper limit.", "That nothing hinders its way from the gas is the learned potential's finding alone.", "Other bonds changed too, or an inhibitor was pushed up, and the energies include that."]}}, "log10_rate_of_the_fastest_reaction_per_site_per_second": {"r²SCAN+rVV10": [4.1, 4.1, 4.0], "rev-vdW-DF2": [4.1, 4.1, 4.0], "optB88-vdW": [4.1, 4.1, 4.0], "spread": [0.0, 0.0, 0.0]}, "other_reactions": [{"equation": "MoCl₅ → its products* (Mo–Cl parted)", "doubts": ["Some of these results are doubtful; see the notes after them."], "r²SCAN+rVV10": {"reaction_energy_eV": -4.02}, "notes_on_the_results": {"doubts": ["No barrier was found.", "That nothing hinders its way from the gas is the learned potential's finding alone."]}}]}, "SiO₂": {"note": "These take the layer as given, though r²SCAN+rVV10 doesn't show it to stay at 400 or 550 °C.", "cell": "1.45 nm², with 137 atoms in the slab and its layer, 1×1 k-points and a cutoff of 540 eV", "not_searched": ["The clean face's reaction MoCl₅ → MoCl₄* + Cl* wasn't searched here."], "whole_molecule": {"held_by": "no bond or hydrogen bond, going by distances", "shortest_distances_Å": {"its Cl to the face's Si": 3.53}, "height_of_its_Mo_above_the_undisturbed_layer's_highest_heavy_atom_Å": 0.4, "bader_charge_of_the_bound_molecule_e": 0.0, "binding_energy_eV": {"r²SCAN+rVV10": -0.66, "rev-vdW-DF2": -0.58, "optB88-vdW": -0.86, "HSE06-D3(BJ)": -0.81, "spread": "0.28 eV (42%)"}, "vibrations": "estimated", "desorption": {"log10_prefactor_per_second_at_400_C": 16.5, "log10_rate_constant_per_second": {"r²SCAN+rVV10": [11.6, 12.7, "at once"], "rev-vdW-DF2": [12.4, "at once", "at once"], "optB88-vdW": [9.6, 11.2, 12.2], "HSE06-D3(BJ)": [10.1, 11.6, 12.5], "spread": [2.8, null, null]}}}, "fastest_reaction_by_r²SCAN+rVV10_at_400_C": {"equation": "O–H* + MoCl₅ → O–MoCl₄* + HCl", "sort": "exchange of its Cl with the face's O–H", "lengths_at_its_top_Å": {"O–H, parting": 1.31, "H–Cl, forming": 1.47, "Mo–O, forming": 1.99}, "barrier_eV": {"r²SCAN+rVV10": 0.84, "rev-vdW-DF2": 0.98, "optB88-vdW": 0.98, "HSE06-D3(BJ)": 1.0, "spread": "0.16 eV (19%)"}, "top_eV": {"r²SCAN+rVV10": 0.18, "rev-vdW-DF2": 0.41, "optB88-vdW": 0.12, "HSE06-D3(BJ)": 0.19, "spread": "0.29 eV (161%)"}, "reaction_energy_with_the_by_product_in_the_gas_eV": {"r²SCAN+rVV10": 0.12, "rev-vdW-DF2": 0.32, "optB88-vdW": 0.11, "HSE06-D3(BJ)": 0.03, "spread": "0.29 eV (242%)"}, "vibrations": "calculated and from the clean face and estimated", "log10_prefactor_per_second_at_400_C": 12.1, "notes_on_the_results": {"doubts": ["In DFT its products didn't keep the equation's bonds while they lay together on the surface, so only their energy apart is given."]}}, "log10_rate_of_the_fastest_reaction_per_site_per_second": {"r²SCAN+rVV10": [-2.1, -1.8, -1.5], "rev-vdW-DF2": [-4.3, -3.5, -3.0], "optB88-vdW": [-1.5, -1.3, -1.2], "HSE06-D3(BJ)": [-2.2, -1.9, -1.6], "spread": [2.8, 2.2, 1.8]}, "other_reactions": [{"equation": "O–[C₃H₉Si]* + MoCl₅ → O–MoCl₄* + [C₃H₉Si]Cl, where the inhibitor's group is in square brackets", "doubts": ["Some of these results are doubtful; see the notes after them."], "r²SCAN+rVV10": {"top_eV": 1.19, "reaction_energy_with_the_by_product_in_the_gas_eV": -0.05}, "notes_on_the_results": {"doubts": ["Its saddle wasn't followed down to the reactants and the products."]}}]}}, "comparison": {"about": "These are calculated steps on ideal slabs, and no forecast of whether or where a film grows, even where the methods agree. A rule that we built on such steps called 22 of 50 published cases of selective deposition rightly (44%), where always saying “no selectivity” gets 25. What follows comes from the same states as the rates above. The precursor's uptake is how often an empty site gains it for at least a second. Where the bound molecule stays that long, every collision is assumed to count, less any that a calculated saddle before that state turns back. Otherwise it's the collisions times the chance of its likeliest reaction that leaves its central atom there. It has a range where a product can fall back or carry that atom off, or where the whole molecule, if it ignored its neighbours, would fill most sites but leaves within a second, as the further step that uses that state up takes a second or no time. Where r²SCAN+rVV10 has a by-product leave within that second, its calculated exit is the further step, and gives no range. By our own criterion the inhibitor stays where a lone molecule takes the layer's form within 100 s at 100 Pa, and then can't return to the gas within a second. A form that loses an H to a metal, or an acidic one to a bare metallic nitride's N or a metal's adsorbed O (whose hop to the metal is assumed), stays instead unless it's over 0.2 eV uphill in free energy, with that H adsorbed or gone as H₂ at 0.1 Pa, and always where we lack the H's energy. The layer is then taken to be complete, unless heat removes one of its molecules, or takes one over the top of a scission on a metal (other than a β hydrogen's), within a second, which may only thin it, and the precursor then has no rate. Nor has it where a form that wouldn't last crosses such a top, or loses one of two fragments other than H, sooner than it returns to the gas. Otherwise, where no form stays the surface is taken to be clean, though a few molecules may still break there, and where only another form does, whose layer wasn't calculated, the precursor has no rate. A layer is full by our own cut-off on what a further molecule gains, and a missing molecule's site is as it was before the inhibitor came. Further bonds, cross-links and reactions of a molecule's leftover ligands are left out, and only a few sorts of loss were searched. A form that has given off a by-product is assumed not to return, though on a hydroxylated oxide it might, by taking a neighbouring OH's proton.", "the_inhibitor's_fate": {"O-covered Mo": {"note": "These leave out a possible way of decomposing, which wasn't searched.", "r²SCAN+rVV10": ["stays", "has no known fate (its layer's energies and a lone molecule's disagree)", "doesn't stay"], "rev-vdW-DF2": ["stays", "has no known fate (its layer's energies and a lone molecule's disagree)", "doesn't stay"], "optB88-vdW": ["stays", "has no known fate (its layer's energies and a lone molecule's disagree)", "doesn't stay"]}, "SiO₂": {"r²SCAN+rVV10": ["stays", "is thinned by heat", "is thinned by heat"], "rev-vdW-DF2": ["stays", "is thinned by heat", "is thinned by heat"], "optB88-vdW": ["stays", "is thinned by heat", "is thinned by heat"], "HSE06-D3(BJ)": ["stays", "is thinned by heat", "is thinned by heat"], "ωB97M-V": ["stays", "is thinned by heat", "is thinned by heat"]}}, "log10_of_the_precursor's_uptake_on_O-covered Mo_over_that_on_SiO₂": {"without the inhibitor": {"r²SCAN+rVV10": [1.0, 1.8, 2.2], "rev-vdW-DF2": [2.0, 2.5, 2.8], "optB88-vdW": [0.0, 0.4, 1.0], "spread": [2.0, 2.1, 1.8]}}, "at_400_C": {"the inhibitor": "By r²SCAN+rVV10, on O-covered Mo the inhibitor has no known fate (its layer's energies and a lone molecule's disagree), and on SiO₂ it is thinned by heat. On SiO₂ the inhibitor's own barrier is rough, as its top is no saddle. On SiO₂ heat removes a better-held molecule of the layer in very roughly 10^-2 s (C₃H₉OSi* + H* → C₃H₁₀OSi, +2.2 eV), but that uses up the acidic H, and so only thins it. What that leaves can differ from the calculated gap.", "without the inhibitor": "By r²SCAN+rVV10, on O-covered Mo the precursor binds by 3.4 eV and stays, and is assumed to be taken up at every collision, which is an upper limit, as any barrier on its way in is left out. On O-covered Mo its bound state already has a bond far longer than in the gas, and so is partly reacted. On O-covered Mo the face has to rearrange to reach its bound state. On SiO₂ the precursor is taken up by reacting (O–H* + MoCl₅ → O–MoCl₄* + HCl), at about 10^2 s⁻¹. On SiO₂ that reaction may have an easier way than the one that is given, so the rate may be too low. Its calculated uptake is at least tenfold faster on O-covered Mo by r²SCAN+rVV10 and rev-vdW-DF2, but within tenfold on the two by optB88-vdW. It's over 1 s⁻¹ on both by all 3 methods."}}}